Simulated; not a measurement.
{"formula": "Ni6AsTe2", "space_group": "I4mm", "property": "Bader charges", "method": {"name": "r²SCAN, with Bader's analysis of the density", "program": "our DFT code", "known_error": "In our tests on over 100 crystals, our DFT code's and VASP's mean charges of an element differed by 0.01 e in the median, and by about 0.3 e at most, in perchlorates, where our DFT code's match a calculation with all the electrons."}, "notes": ["A Bader charge is not an oxidation state: in a salt it's usually smaller, and in an alloy it also counts how the atoms share the space.", "Our own script averages the atoms' charges, and gives any maximum of the density on a bond between two like atoms of a non-metal or metalloid to those atoms.", "Electrons between the atoms, as in an electride, count as an atom's unless the density has a maximum there.", "The values leave out spin–orbit coupling."], "values": {"mean_charges_e": {"Ni": 0.06, "As": -0.2, "Te": -0.08}, "mean_basin_volumes_Å3": {"Ni": 11.2, "As": 14.4, "Te": 24.6}}, "structure": {"cell": {"a": 3.782, "c": 18.285}, "sites": [["Ni", "2a", 0, 0, 0], ["Ni", "2a", 0, 0, 0.3118], ["Ni", "4b", 0, 0.5, 0.0857], ["Ni", "4b", 0, 0.5, 0.4135], ["As", "2a", 0, 0, 0.4991], ["Te", "2a", 0, 0, 0.1739], ["Te", "2a", 0, 0, 0.8186]], "relaxed_in": "r²SCAN", "starting_structure": "a calculated one, made by putting other elements into a structure from the Materials Project or the Crystallography Open Database and relaxing it with the learned potential PET-OMat"}, "ground_state": {"method": "r²SCAN", "program": "our DFT code", "energy_above_hull_meV_per_atom": 53, "magnetic_order": "none"}, "run_times": {"this_property": ["Our DFT code, r²SCAN single point with Bader charges (9 atoms, 675 k-points): 47 s on 4 vCPUs (AMD EPYC)."]}}